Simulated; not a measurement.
{"step": "SiH3CH3* → SiH2CH3* + H*", "covered_by": "CH2CHCH2*, 4 in the cell, or 3.4 a nm²", "face": "CoSi(100)", "about": "Part of a network of reactions for the thermal atomic layer deposition of CoSi on itself. The slab was cut from the crystal at rev-vdW-DF2's lattice (a = 4.419 Å), and is 7.5 Å thick, with its lowest 50% of atoms held and Co and Si outermost. In rev-vdW-DF2 it had the lowest surface energy, by only 1 to 3%, of 29 endings of 6 low-index faces that aren't polar, each in its smallest cell, at chemical potentials midway between those of the film's equilibria with its two neighbouring solids. In rev-vdW-DF2's tests of this slab with Cl, CO and an adatom, a finer k-mesh than the energies' moved an energy of adsorption by up to 0.008 eV (0.5%), a wider cell (where the site was the same) by 0.005 eV (0.3%), and more held layers by 0.01 eV (0.7%), where the percentages are of those energies' mean size. The clean slab has no moment in rev-vdW-DF2, but r²SCAN+rVV10 has a magnetic state that is 20 meV an atom lower, which isn't used.", "method": "Plane-wave PAW DFT in our DFT code. rev-vdW-DF2 made the structures and vibrations, from starts that learned potentials proposed, and r²SCAN+rVV10, optB88-vdW and RPBE are single points on those structures. optB88-vdW is close kin to rev-vdW-DF2, so their agreement shows little. RPBE has no dispersion, so it binds large fragments too weakly, to the slab and to each other. A star marks what is adsorbed. Energies are electronic, with no zero-point energy unless they say so. PET-MAD ran with D3 dispersion. The slab is Co48Si48, with its lowest 48 atoms held, in a cell of 1.17 nm² by 25 Å, with a dipole correction. Its k-mesh is 2×2 shifted for structures and 3×3 for energies, which are extrapolated from a Gaussian smearing of 0.2 eV. Each energy had a search for lower electronic states. rev-vdW-DF2's also tested for a magnet, and the other methods have spin only where it found one. In a bond or a structure the slab's atoms are marked (s) and the layer's (l), and z is from the slab's highest atom under the layer alone. Atoms count as bonded within 1.22 times the sum of their covalent radii plus 0.1 Å, and hollows of different stacking aren't told apart. Wavenumbers are with the slab held still, so by the reduced mass the stretch of a bond to one of its atoms is too low, by up to about half where that atom is much the lighter. The layer is held still too, so the stretch of a heavy atom's bond to one of its light atoms can be several times too low. The layer's copies are spectators, and whatever the equation names is added to them. Every structure has that same count, which stay whole on the slab but are arranged anew, and its energy is taken against the layer alone, as its own search arranged it, which needn't be the lowest way. What is added can squeeze the spectators into the rest of a small cell, which can cost more than on a wide face at this coverage. Only a metal atom that is added, bare or in a complex, may bond to spectators, and not if one of its ligands is their like. Any other bond to one counts as another species, and so as another step. Whether such a layer would form, or last at a process's temperature, isn't tested here. Each reactant and product is at its lowest found, in a cell of its own with the whole layer. But SiH3CH3* was sought by landing the free molecule, so a lower form may lie behind a barrier. A path may pass through such a form, and the values still count from the given one.", "the_layer_alone_in_rev-vdW-DF2": {"copies_by_their_bonds": {"C to 1 Co (×2); C to 1 Si": 4}}, "search": "The learned potential PET-MAD began 18 scans and 40 guesses with the bonds half made, tried tops in 64 further arrangements of the spectators, and refined the lowest. DFT tried 3 of its lowest paths, and a lower one may exist. Moves between sites, of the spectators too, are taken to be faster than the step.", "known_errors": ["Against 15 barriers of small molecules on Ru, Rh, Ir and NiAl, derived from measurements (three are those of functionals that match molecular beams, one of them RPBE), the mean absolute error was 0.41 eV (46% of the mean size) in rev-vdW-DF2, 0.50 (55%) in r²SCAN+rVV10, 0.35 (39%) in optB88-vdW and 0.16 (18%) in RPBE. On average rev-vdW-DF2 put the 7 from the gas 0.56 eV (77%) too low, the 5 splittings on the surface 0.29 eV (31%) too low and the 3 recombinations 0.28 eV (22%) too high. In rev-vdW-DF2, 29 differences between them of over 0.2 eV (0.87 on average) were 58% off, and 86% had the right sign. So rev-vdW-DF2 missed our pass mark (0.2 eV and 25%, with differences under 50% off and 85% right in sign). RPBE met it. Trends between faces are barely tested. No measured case had a halogen, a precursor or a large ligand, or was on Mo or a silicide.", "That check is of clean faces. Among spectators only two values were checked, water's binding among O on Ru and CO's barrier to burning among O on Rh (with 0.44 of a layer, against the measured 0.5), and the mean absolute error was 0.18 eV (20% of the mean size) in rev-vdW-DF2, 0.33 (37%) in r²SCAN+rVV10, 0.18 (21%) in optB88-vdW and 0.27 (30%) in RPBE. These are too few for a pass.", "A lower arrangement may exist. A fragment that is no step's reactant has seldom had such a start.", "Of 161 random states and tops on covered faces, a search twice as long from another seed found one lower by over 0.1 eV for 29 (18%), by 1.12 eV at most, and only a higher one for 25. It found one for 1 of the 2 that had none.", "In 14 random cases with no spin in the narrower cells, VASP's r²SCAN+rVV10 gave the saddles' heights over their two ends within 0.008 eV of this program's on average (1.0% of their mean size), and 0.04 eV at worst."], "outcome": "The top is a saddle that was converged on DFT's forces, with a negative curvature along its mode. DFT relaxations from its two sides gave the structures before and after it. Those could stop at 0.05 eV/Å, so either may be a shelf and no true minimum.", "top_above_the_reactants_eV": {"covered": {"rev-vdW-DF2": 0.35, "r²SCAN+rVV10": 0.33, "optB88-vdW": 0.41, "RPBE": 0.24, "range": "0.17 eV, 51% of their mean size (0.08 eV without RPBE)"}, "clean": {"rev-vdW-DF2": 0.2, "r²SCAN+rVV10": 0.23, "optB88-vdW": 0.23, "RPBE": 0.22}}, "top_above_the_free_molecule_eV": {"covered": {"rev-vdW-DF2": -0.35, "r²SCAN+rVV10": -0.58, "optB88-vdW": -0.24, "RPBE": 0.8, "range": "1.38 eV, 280% of their mean size (0.34 eV without RPBE)", "signs": "differ, but only by RPBE's"}, "clean": {"rev-vdW-DF2": -1.01, "r²SCAN+rVV10": -1.25, "optB88-vdW": -0.88, "RPBE": -0.3}}, "top_above_the_products_eV": {"covered": {"rev-vdW-DF2": 0.37, "r²SCAN+rVV10": 0.45, "optB88-vdW": 0.36, "RPBE": 0.18, "range": "0.27 eV, 79% of their mean size (0.09 eV without RPBE)"}, "clean": {"rev-vdW-DF2": 0.48, "r²SCAN+rVV10": 0.54, "optB88-vdW": 0.41, "RPBE": 0.39}}, "reaction_energy_eV": {"covered": {"rev-vdW-DF2": -0.02, "r²SCAN+rVV10": -0.12, "optB88-vdW": 0.05, "RPBE": 0.06, "range": "0.18 eV, of values near zero (0.17 eV without RPBE)", "signs": "differ"}, "clean": {"rev-vdW-DF2": -0.27, "r²SCAN+rVV10": -0.32, "optB88-vdW": -0.18, "RPBE": -0.16}}, "rise_of_the_top_from_the_clean_face_eV": {"rev-vdW-DF2": 0.67, "r²SCAN+rVV10": 0.66, "optB88-vdW": 0.64, "RPBE": 1.09, "range": "0.45 eV, 59% of their mean size (0.03 eV without RPBE)", "signs": "agree"}, "entrance": "PET-MAD pressed the molecule through the layer onto the slab and lifted it off in several ways, and DFT relaxed only the highest point of the lowest one or two, with the height of its centre held and springs that keep its bonds from stretching far, which can raise it. A point whose layer then moved by over 0.8 Å is passed over, so the easiest way in may be lower. It lay 4.7 Å from the slab, and at -0.11 eV against the free molecule in rev-vdW-DF2. So no clear barrier over the gas was seen, but the potential may hide one further in. The layer moved by up to 0.5 Å in that relaxation, so a point further in may lie higher.", "rates": {"about": "By transition-state theory, at kT/h over the highest in free energy of the top and the two sides, with no tunnelling, diffusion or count of equivalent paths. Where two fragments meet, a constant is per site, and is to be multiplied by both coverages. The adsorbate's atoms vibrate harmonically on a rigid slab, with imaginary modes and those under 50 cm⁻¹ raised to that, which understates the entropy of what is loosely bound. They leave out the layer's own vibrations and the entropy of its arrangements.", "°C": [200, 300, 400], "forward": {"rev-vdW-DF2_zero_point_change_to_the_top_eV": -0.08, "rev-vdW-DF2_prefactor_over_the_top_at_300_°C_per_s": "4.8e+12", "log10_rate_constant_per_s": {"rev-vdW-DF2": [9.7, 10.3, 10.7], "r²SCAN+rVV10": [10.0, 10.5, 10.9], "optB88-vdW": [9.0, 9.7, 10.2], "RPBE": [10.9, 11.3, 11.5], "range": [1.9, 1.6, 1.3], "range_without_RPBE": [1.0, 0.8, 0.7]}}, "backward": {"rev-vdW-DF2_zero_point_change_to_the_top_eV": -0.04, "rev-vdW-DF2_prefactor_over_the_top_at_300_°C_per_s": "1.4e+13", "log10_rate_constant_per_s": {"rev-vdW-DF2": [9.6, 10.3, 10.7], "r²SCAN+rVV10": [8.8, 9.6, 10.2], "optB88-vdW": [9.7, 10.4, 10.8], "RPBE": [11.7, 12.0, 12.2], "range": [2.9, 2.4, 2.0], "range_without_RPBE": [0.9, 0.8, 0.6]}}, "from_the_gas": {"about": "Of an ideal gas that is trapped at every collision, and then either leaves or takes this step, on 15 sites a nm². It assumes a free way to where the path begins, which may be a ready hole in the layer, so the real chance may be orders of magnitude lower.", "collisions_per_site_and_s_at_10_Pa": [12000.0, 11000.0, 10000.0], "log10_chance_per_collision_if_the_way_in_is_free": {"rev-vdW-DF2": [-0.3, -0.7, -1.1], "r²SCAN+rVV10": [0.0, 0.0, -0.1], "optB88-vdW": [-1.2, -1.6, -1.8], "RPBE": [-12.2, -10.7, -9.6], "range": [12.2, 10.7, 9.5], "range_without_RPBE": [1.2, 1.6, 1.7]}}}, "in_rev-vdW-DF2": {"apart": {"SiH3CH3*": "Si to 1 Co; H to 1 Co", "SiH2CH3*": "Si to 1 Co and 1 Si; H to 1 Co", "H*": "H to 2 Co"}, "along_the_path": {"before": {"eV_against_the_top_on_the_structures_mesh": -0.1, "parting_Si5–H8_Å": 1.9, "bonded": "Si to 1 Co and 1 Si; H to 1 Co"}, "top": {"eV_against_the_top_on_the_structures_mesh": 0.0, "parting_Si5–H8_Å": 2.57, "bonded": "Si to 1 Co and 1 Si; H to 1 Si; H to 1 Co"}, "after": {"eV_against_the_top_on_the_structures_mesh": -0.08, "parting_Si5–H8_Å": 2.94, "bonded": "Si to 1 Co and 1 Si; H to 1 Si; H to 2 Co"}}, "at_the_top": {"bonds_to_the_slab_Å": {"Si5–Co(s)": [2.25], "Si5–Si(s)": [2.58], "H6–Si(s)": [1.88], "H8–Co(s)": [1.53]}, "own_bonds_Å": {"C1–H2": 1.1, "C1–H3": 1.1, "C1–H4": 1.1, "C1–Si5": 1.9, "Si5–H6": 1.58, "Si5–H7": 1.51}, "bader_charge_e": -0.24, "bader_charges_e": {"C1": -0.68, "H2": 0.01, "H3": 0.01, "H4": 0.01, "Si5": 1.93, "H6": -0.68, "H7": -0.64, "H8": -0.2}, "work_function_eV": {"the_layer_alone": 4.07, "with_it": 4.02}, "wavenumbers_cm-1": "427i 82 109 147 194 250 256 449 506 646 662 694 831 849 989 1225 1402 1404 1733 1762 2024 2941 3013 3036", "to_the_nearest_spectators_Å": ["H6–H(l) 2.01", "H6–H(l) 2.14", "H3–H(l) 2.15"], "structure_Å": "C1 0.00 0.00 3.42; H2 -0.62 -0.39 4.24; H3 -0.07 1.10 3.43; H4 1.05 -0.27 3.63; Si5 -0.58 -0.74 1.78; H6 -2.01 -0.10 1.60; H7 -1.17 -2.10 2.10; H8 1.68 -0.30 0.65; Si(s) -1.74 0.48 -0.18; Co(s) 0.43 -0.49 -0.22; H(l) -3.02 1.45 2.40; H(l) -4.14 0.00 1.87; H(l) 1.18 1.97 1.92"}}, "notes": ["In RPBE the reactant lies above the free molecule at this structure, so barriers and rates from that state mean little there."], "doubts": ["Some of these results are doubtful; see the notes after them."], "notes_on_the_results": {"doubts": ["On PET-MAD 10 of 40 starts of SiH3CH3* on the clean face broke up, so it may split as it lands. Its state is only the lowest that stayed whole."]}, "run_times": ["a search for a fragment's layers with the learned potential PET-MAD (176 atoms): 5,891 s on 16 vCPUs (AMD EPYC).", "anneals by molecular dynamics, and relaxations with a learned potential, and not DFT (128 atoms): 136 s on one shared H100.", "relaxations with a learned potential, and not DFT (128 atoms): 2 s on one shared H100.", "rev-vdW-DF2 relaxation of a slab in our DFT code, 5 runs (128 atoms): 134 to 301 s each on 16 vCPUs (AMD EPYC, Intel Xeon).", "rev-vdW-DF2 single point on a slab in our DFT code, with a search for lower electronic states, 4 runs (128 to 136 atoms): 40 to 891 s each on 16 vCPUs (AMD EPYC, Intel Xeon).", "a search for a fragment's poses with the learned potential PET-MAD (104 atoms): 585 s on 16 vCPUs (AMD EPYC).", "a search for a step's saddles with the learned potential PET-MAD, 2 runs (104 to 136 atoms): 1,176 to 2,377 s each on 16 vCPUs (AMD EPYC, Intel Xeon).", "a search for a fragment's poses among spectators with the learned potential PET-MAD (136 atoms): 1,190 s on 16 vCPUs (AMD EPYC).", "rev-vdW-DF2 search for a saddle and its ends in our DFT code, with the learned potential PET-MAD choosing the steps (136 atoms): 699 s on 16 vCPUs (AMD EPYC).", "r²SCAN+rVV10 single point on a slab in our DFT code, with a search for lower electronic states, 2 runs (128 to 136 atoms): 217 to 271 s each on 16 vCPUs (AMD EPYC, Intel Xeon).", "optB88-vdW single point on a slab in our DFT code, with a search for lower electronic states, 2 runs (128 to 136 atoms): 62 to 144 s each on 16 vCPUs (AMD EPYC, Intel Xeon).", "RPBE single point on a slab in our DFT code, with a search for lower electronic states, 2 runs (128 to 136 atoms): 55 to 117 s each on 16 vCPUs (AMD EPYC, Intel Xeon).", "rev-vdW-DF2 force constants of an adsorbate by finite differences in our DFT code, 2 runs (136 atoms): 454 to 512 s each on 16 vCPUs (AMD EPYC)."]}